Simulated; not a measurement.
{"property": "capture of carriers at a defect's level", "host": "germanium", "formula": "Ge", "space_group": "Fd-3m", "defect": "Rh on a site of Ge", "symbol": "Rh_Ge", "level": "(0/-1)", "series": ["Capture at the levels of Rh_Ge in germanium", "Capture at the (0/-1) level of Rh_Ge in germanium, alone and with a neighbouring defect", "Capture at the (0/-1) level of defects on a site of Ge in germanium", "Capture at the (0/-1) level of Rh on a group-IV site, in several hosts"], "method": "Every value is calculated by DFT, and not measured, in our plane-wave PAW DFT code. Each is under its method's name: the screened hybrid HSE06; DD-r²SCAN, which is r²SCAN with a share of 1/ε∞ = 0.065 of unscreened exact exchange; the middle-range hybrid HISS; or plain r²SCAN, whose gap is too narrow. The cell has 216 sites, on the measured lattice (at 298 K, doi:10.1107/S0021889875010965), with a shifted 2×2×2 k-mesh and smooth cutoffs centred on 360 eV (HSE06 and HISS) and 450 eV (DD-r²SCAN and r²SCAN). The defect's runs and the band edges take large frozen cores for Ge. Each charge's start came from a search of many sites, shapes and spins in r²SCAN and HSE06. HSE06 relaxed those starts. To find two states that a downhill path joins, one charge's structure is then given the other charge and relaxed. Each method relaxed both states at those spins, and followed each along the line through the minima, with closed shells kept unpolarised. Lower electronic states were searched for at both minima's structures, and not at the other points. The points take a looser SCF tolerance than the default, which moved a test's energy by under 0.2 meV. Where the carrier leaves its orbital on the defect, the difference of the two curves is extended as a straight line. Levels have Kumagai and Oba's correction (Phys. Rev. B 89, 195205), and count from that method's own band edges. Cross-sections follow Alkauskas, Yan and Van de Walle (Phys. Rev. B 90, 075202), on each method's anharmonic curves. All take HSE06's electron–phonon coupling with the bands within 26 meV of the edge, uncorrected for the cell's charge, and a point charge's Sommerfeld factor at HSE06's harmonic mean mass. That analysis is by our own code. There is no spin–orbit coupling, dispersion term, vibrational entropy or narrowing of the gap by vibrations.", "lab_check": {"result": "This kind missed most of the marks that were set before it was compared with measurements. Only its levels passed. The figures are HSE06's, mostly for Si, Ge and GaN, and no gate oxide or silicon nitride was checked.", "levels": "Passed in HSE06 and DD-r²SCAN, and missed in the other two. 55 of 57 were found, and missed by 0.13 eV on average (10% of the gap), and by up to 0.67. DD-r²SCAN's missed by 0.13, HISS's by 0.18 and r²SCAN's by 0.28. Differences within a host missed by 0.14 eV, which is 90% of their mean size, though those over 0.2 eV had the right sign in 93% of pairs. The only three in oxides (Ga₂O₃ and ZnO) were all about 0.4 eV too shallow (34 to 71% of their depth). HSE06's gaps of GaN and AlN are 8% too narrow, and the other hybrids' 5 to 16% too wide. Oxides' gaps may be further off.", "relaxation_energies": "Missed. 20 were too large by 0.17 eV on average (53% of the measured mean), as an offset and not a factor, and the other hybrids' were larger still. In GaN about 0.07 eV of that comes from how the measured ones are defined. Changes within a host were good to 28%, and those over 0.1 eV had the right sign in 96% of pairs. Ten phonon energies were 37% too low, largely as they leave out the ions beyond the cell.", "light": "Missed. All 16 energies were too low, by 0.45 eV on average (17%; DD-r²SCAN's missed by 12% and HISS's by 11%) and by up to 1.3 in ZnO, though changes over 0.2 eV within a host all had the right sign. Ten widths in GaN were within 11% on average, but their order was unreliable.", "cross_sections": "Missed badly. 30 of 44 got a value. The 16 that release under three times their relaxation energy were off by a median factor of 10, and by up to 10⁵. The other 14 were off by a median factor of about 6,000, and by up to 10¹⁰ or more, nearly all too low, as were all 7 at attractive centres.", "barriers": "Missed. The cross-sections' own had a value for only 11, which missed by 0.02 eV on average, or as much as their size. Of the 16 classical barriers on the curves, 8 were under 0.1 eV, and the rest were 0.12 to 2.3 eV. So a high barrier or a small cross-section here doesn't show that the real capture is slow."}, "known_error": "A random sample, of 69 levels of 25 defects, was repeated in HSE06 in a cell about twice as large, at one k-point. In gaps over 2 eV the levels moved by 0.3% of the gap on average, the relaxation energies by 1.5% of their mean and the barriers by 5% of theirs. In narrower gaps those were 1.3%, 7% and 27%, the last mostly in a few cases. Cross-sections typically moved under twofold, but at worst by over 10⁵ (in Ge). By the later, fuller set of those repeats, about one in nine distances between the minima, and one in seven Huang–Rhys factors, moved by 10% or more. Searching 26 crossings in all coordinates changed their barriers by about 20% of their mean, and lowered 5 by over 0.1 eV. In a small cell, VASP's HSE06 repeated 172 sums of the two relaxation energies to 0.3% of their mean in the wider gaps, and to 0.5% in the narrower. In one more it ended in another electronic state, and was 55% higher. A barrier that rests on an extended curve is rough. Searching 47 defects again, with three times the random moves, found a state that was over 0.1 eV lower at 5 of their 154 stable charges (3%), all in oxides.", "definitions": "Q is the mass-weighted distance along the straight line from the higher charge's minimum (x = 0) to the lower's (x = 1). A charge's relaxation energy is its energy at the other's structure above its own minimum. Its phonon energy is from the cell's curvature along Q about that minimum, and its Huang–Rhys factor counts the phonons in its relaxation. A barrier on the curves is the least classical energy at which the two states meet, with the carrier at its band's edge. Tunnelling or a crossing off the line can make a real activation energy far lower, and a repulsive centre's field adds to it. Marcus's is (released − λ)²/4λ, for the mean relaxation energy λ, where the two are within twofold. A capture is inverted if it releases more than the final charge's relaxation energy. Light's energies are vertical ones, between the level and that band's edge. They're given where they lie in the gap and both charges keep the carrier on the defect, and don't show that it glows. A width is at half height, for a Gaussian. It takes one vibration along the line for all those in the cell, and so is narrower than they would give wherever soft and stiff ones both take part. A cross-section is for direct capture by many phonons alone, into one final structure, and is the coefficient over √(3kT/m), with the density-of-states mass. It leaves out capture through excited or hydrogen-like states, other vibrations, Auger capture and light, so a real one can be far larger. The carrier is taken to be in its band, though many oxides trap holes by themselves. A host's atom between the sites, with an empty site beside it, has sometimes just swung aside by about 1 Å, with its bonds whole. A small v is a vacancy.", "notes_with_values_in_HSE06_unless_they_name_another_method": ["Some of these results are doubtful; see the notes after them."], "band_gap_eV": {"HSE06": 0.79, "DD-r²SCAN": 0.7, "HISS": 1.06, "r²SCAN": 0.45}, "level_above_valence_band_eV": {"HSE06": 0.43, "DD-r²SCAN": 0.46, "HISS": 0.57, "r²SCAN": 0.42}, "distance_between_the_minima_u½Å": {"HSE06": 3.73, "DD-r²SCAN": 3.52, "HISS": 3.59, "r²SCAN": 5.98}, "longest_move_of_an_atom_Å": {"HSE06": 0.17, "DD-r²SCAN": 0.16, "HISS": 0.17, "r²SCAN": 0.26}, "states": [{"charge": 0, "net_spin_μB": 1, "structure_in_HSE06": "One Rh lies on a 4-fold site of Ge, with 4 Ge at 2.37 Å.", "relaxation_energy_eV": {"HSE06": 0.18, "DD-r²SCAN": 0.16, "HISS": 0.2, "r²SCAN": 0.21}, "phonon_energy_meV": {"HSE06": 11, "DD-r²SCAN": 9, "HISS": 12}, "Huang_Rhys_factor": {"HSE06": 17.0, "DD-r²SCAN": 19.0, "HISS": 17.0}}, {"charge": -1, "net_spin_μB": 0, "structure_in_HSE06": "One Rh lies 0.31 Å from a 4-fold site of Ge, with 4 Ge at 2.34 to 2.36 Å.", "relaxation_energy_eV": {"HSE06": 0.19, "DD-r²SCAN": 0.16, "HISS": 0.2}, "phonon_energy_meV": {"HSE06": 11, "DD-r²SCAN": 11, "HISS": 12}, "Huang_Rhys_factor": {"HSE06": 17.0, "DD-r²SCAN": 14.0, "HISS": 17.0}}], "electron_capture": {"reaction": "Rh_Ge(0) + e⁻ → Rh_Ge(-1)", "centre": "neutral", "energy_released_eV": {"HSE06": 0.36, "DD-r²SCAN": 0.25, "HISS": 0.49, "r²SCAN": 0.02}, "barrier_rests_on_an_extended_curve_in": "DD-r²SCAN and HISS", "barrier_on_the_curves_eV": {"HSE06": "not found, as too few points count", "DD-r²SCAN": 0.0, "HISS": "0.1 to 0.8, by where the extension begins"}, "Marcus's_barrier_eV": {"HSE06": 0.04, "DD-r²SCAN": 0.01, "HISS": 0.1}, "emitted_light_eV": {"HSE06": 0.18, "DD-r²SCAN": 0.09, "HISS": 0.29}, "its_width_at_0_K_eV": {"HSE06": 0.1, "HISS": 0.11}, "absorbed_light_that_frees_the_carrier_eV": {"HSE06": 0.54, "DD-r²SCAN": 0.41, "HISS": 0.69, "r²SCAN": 0.23}, "direct_multiphonon_cross_section_at_300_K_cm²": {"DD-r²SCAN": 3e-15}, "in_HSE06": {"coupling_eV_per_u½Å": 0.0054, "coupling_taken_at": "Rh_Ge(-1)", "Sommerfeld_factor_at_300_K": 1.0}}, "hole_capture": {"reaction": "Rh_Ge(-1) + h⁺ → Rh_Ge(0)", "centre": "attractive", "energy_released_eV": {"HSE06": 0.43, "DD-r²SCAN": 0.46, "HISS": 0.57, "r²SCAN": 0.42}, "barrier_rests_on_an_extended_curve_in": "HSE06, DD-r²SCAN and HISS", "barrier_on_the_curves_eV": {"HSE06": 0.12, "DD-r²SCAN": 0.17, "HISS": 0.22}, "Marcus's_barrier_eV": {"HSE06": 0.08, "DD-r²SCAN": 0.14, "HISS": 0.17}, "emitted_light_eV": {"HSE06": 0.25, "DD-r²SCAN": 0.29, "HISS": 0.37, "r²SCAN": 0.22}, "its_width_at_0_K_eV": {"HSE06": 0.09, "DD-r²SCAN": 0.09, "HISS": 0.11}, "absorbed_light_that_frees_the_carrier_eV": {"HSE06": 0.62, "DD-r²SCAN": 0.61, "HISS": 0.77}, "doubts_on_the_cross_section": "An attractive centre often captures much faster through its hydrogen-like states.", "direct_multiphonon_cross_section_at_300_K_cm²": {"HSE06": 6.1e-15, "DD-r²SCAN": 1.4e-15, "HISS": 2.4e-16}, "its_range_among_the_hybrids_in_decades": 1.4, "in_HSE06": {"coupling_eV_per_u½Å": 0.019, "coupling_taken_at": "Rh_Ge(0)", "Sommerfeld_factor_at_300_K": 3.2, "coefficient_at_300_K_cm³_per_s": 1.2e-07, "cross_section_cm²": {"150 K": 5.7e-16, "450 K": 1.4e-14}, "its_activation_energy_near_300_K_eV": 0.07}}, "agreement_between_methods": {"the_level_lies": {"in the gap's upper half": "HSE06, DD-r²SCAN, HISS and r²SCAN"}, "the_electron's_capture_is": {"inverted": "HSE06, DD-r²SCAN and HISS"}, "the_hole's_capture_is": {"inverted": "HSE06, DD-r²SCAN and HISS"}, "range_of_λ_among_the_hybrids_as_percent_of_its_mean": 23}, "atoms_in_HSE06": {"orbital_that_takes_the_carrier": "By Löwdin's projections at x = 0.5 and one k-point, which can make like atoms differ, it has 19% on Ge3 (mostly p), 16% on Rh1 (mostly d) and 14% on Ge4 (mostly p), and 14% on the half of the atoms that is furthest from the defect.", "bonds_and_near_distances_that_change_most_Å_from_0_to_-1": ["Ge5–Ge4 2.424 → 2.383", "Ge3–Ge6 2.424 → 2.383", "Ge4–Rh1 2.372 → 2.342", "Ge3–Rh1 2.372 → 2.342", "Ge6–Ge8 2.436 → 2.408", "Ge5–Ge7 2.436 → 2.408"], "columns": "atom | place at x = 0, in Å from the defect's middle | move to x = 1, in Å | moments at x = 0 and 1, in μB", "nearest_atoms": ["Rh1 | 0.00 0.00 0.00 | -0.17 0.00 0.00 | 0.27 0.00", "Ge1 | 1.47 1.32 1.31 | -0.08 -0.07 -0.06 | 0.02 0.00", "Ge2 | 1.47 -1.31 -1.32 | -0.08 0.07 0.06 | 0.02 0.00", "Ge3 | -1.17 1.46 -1.46 | 0.10 0.07 -0.07 | 0.11 0.00", "Ge4 | -1.17 -1.46 1.46 | 0.10 -0.07 0.07 | 0.11 0.00", "Ge5 | 0.15 -2.89 2.89 | 0.01 -0.08 0.08 | 0.04 0.00", "Ge6 | 0.15 2.89 -2.89 | 0.01 0.08 -0.08 | 0.04 0.00", "Ge7 | -1.29 -4.28 4.28 | -0.01 -0.05 0.05 | 0.03 0.00", "Ge8 | -1.29 4.28 -4.28 | -0.01 0.05 -0.05 | 0.03 0.00"]}, "curves_in_HSE06": {"columns": "x | Q in u½Å | the cell's energy in eV above its own minimum, of Rh_Ge(0) | of Rh_Ge(-1). Brackets mark a point that the curve leaves out, as one charge's electrons are changing their state there or before it, and a dash one that wasn't obtained.", "points": ["-3.97 | -14.80 | (2.563) | –", "-3.05 | -11.36 | (1.395) | –", "-2.64 | -9.86 | (0.982) | (1.398)", "-0.87 | -3.25 | (0.103) | (0.418)", "0.00 | 0.00 | 0.000 | 0.186", "0.25 | 0.93 | 0.012 | 0.108", "0.50 | 1.86 | 0.046 | 0.049", "0.75 | 2.80 | 0.101 | 0.013", "1.00 | 3.73 | 0.178 | 0.000", "1.84 | 6.85 | (0.554) | 0.160", "2.60 | 9.68 | – | 0.624", "3.34 | 12.45 | – | 1.410", "4.12 | 15.36 | – | 2.592"]}, "host_crystal": {"primitive_cell_Å": ["0.0000 2.8289 -2.8289", "-2.8285 -2.8288 0.0000", "0.0000 2.8289 2.8289"], "supercell_matrix": [[3, 6, 3], [3, 0, 3], [3, 0, -3]], "nearest_image_Å": 17, "means_over_directions_in_HSE06": {"optical_permittivity": 15.36, "static_permittivity": 15.4}, "masses_of_one_band_and_valley_in_HSE06": {"electron": {"density_of_states": 0.21, "harmonic_mean": 0.12}, "hole": {"density_of_states": 0.39, "harmonic_mean": 0.077}}}, "notes_on_the_results": {"notes_with_values_in_HSE06_unless_they_name_another_method": ["At the other charge's structure Rh_Ge(0) has a lower electronic state than the one whose values are given: by 0.06 eV in r²SCAN (net spin 0 μB).", "In DD-r²SCAN the curves leave out one or more points at or between the minima, from where the energy or slope breaks from their trend, so barriers beyond that are less sure.", "In HISS the range of the electron's barrier includes an extension from a point at which two orbitals seem to mix, which tends to be too high.", "In r²SCAN the two states didn't keep one localised orbital and their own minima along the line, so there are no curves."]}, "run_times": ["HSE06 relaxation and search for lower electronic states in our DFT code, 2 runs (216 atoms): 38 to 80 s each on one H200.", "HSE06 relaxation and search for lower electronic states in our DFT code (216 atoms): 44 s on one H100.", "HSE06 in our DFT code: both charges' relaxations, the points of both curves, and the searches for lower electronic states (216 atoms): 414 s on one H200.", "HSE06 relaxation of the perfect supercell, and band edges in the primitive cell, in our DFT code (216 atoms): 15 s on one H100.", "HSE06 electron–phonon couplings with the band edges in our DFT code (216 atoms): 236 s on one H200.", "DD-r²SCAN in our DFT code: both charges' relaxations, the points of both curves, and the searches for lower electronic states (216 atoms): 629 s on one H200.", "DD-r²SCAN relaxation of the perfect supercell, and band edges in the primitive cell, in our DFT code (216 atoms): 23 s on one H200.", "HISS in our DFT code: both charges' relaxations, the points of both curves, and the searches for lower electronic states (216 atoms): 674 s on one H100.", "HISS relaxation of the perfect supercell, and band edges in the primitive cell, in our DFT code (216 atoms): 36 s on one H200.", "r²SCAN in our DFT code: both charges' relaxations, the points of both curves, and the searches for lower electronic states (216 atoms): 3,637 s on 32 vCPUs (AMD EPYC).", "r²SCAN relaxation of the perfect supercell, and band edges in the primitive cell, in our DFT code (216 atoms): 61 s on 32 vCPUs (AMD EPYC)."]}